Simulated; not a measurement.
{"formula": "MgSe", "space_group": "F-43m", "property": "point defect", "of": {"defect": "Zn on Mg's site"}, "method": {"name": "r²SCAN+rVV10 supercell at one k-point, searched from several starting structures in PBEsol, corrected for its size, and set against HSE06's band edges", "program": "VASP 6.6.1, with our DFT code for the band edges and the permittivity, and pydefect 0.10.1 for the correction", "known_error": "This sort of defect wasn't checked systematically, but donors' levels deeper than 0.1 eV were 0.4 eV from measured ones on average, and anion vacancies' 0.6 eV, and localised holes were up to 0.8 eV too deep; formation energies were 0.5 eV off for Schottky and Frenkel pairs, nearly all in halides, and a like calculation of neutral oxygen vacancies was 0.8 eV off."}, "notes": ["Charges from +2 to −2 were calculated, in a supercell of 54 atoms whose images lie 12.6 Å apart. There, at one mean-value k-point, away from Γ, VASP relaxed 18 defect structures with PBEsol, and then, with r²SCAN+rVV10, the best at each charge that the defect held. A relaxation stops, often at its first step in the second functional, once it is predicted to gain under 4 meV more in the first or 8 meV in the second, and that gain is counted. One that runs out of steps may have up to 50 meV left. The size correction (after Kumagai and Oba) uses a static permittivity of 6.6.", "An electron that might trap itself beside it wasn't sought. Only the nearest neighbours are listed, so longer bonds may be left out. HSE06 often makes so wide a gap too narrow, by a few tenths of an eV or, in the widest, by over 2 eV, so levels may lie further from one edge or both than is given, and one just inside the true gap may be missed. The edges' error also passes into the formation energies of charged states, and of those with a shallow or localised carrier.", "The remaining notes are on the crystal's structure and ground state.", "The gap in r²SCAN+rVV10 is typically 20 to 30% too narrow, by our tests."], "caution": "Some of these results are doubtful; see the notes after them.", "values": {"host_band_gap_eV": 3.67, "stable_charges": [1, 0], "transition_levels": [{"charges": "+1/0", "above_valence_band_eV": 0.19, "below_conduction_band_eV": 3.48, "kind": "hole localised at the defect"}], "formation_energy_with_fermi_level_at_valence_band_top_eV": {"+2": 0.53, "+1": -0.04, "0": 0.15, "-1": 4.72}, "formation_energy_with_fermi_level_in_mid_gap_eV": 0.15, "growth_for_these_energies": {"favours_the_defect": "most", "chemical_potentials_from_elements_at_0_K_eV": {"Zn": 0.0, "Mg": -1.24}, "in_equilibrium_with": ["solid ZnSe from the Materials Project"]}, "unpaired_electrons": {"+1": 1, "0": 0}, "capture_of_a_carrier": {"charge_before": 1, "captures": "electron", "zero_phonon_line_eV": 3.48, "relaxation_energy_eV": 0.5, "mean_phonon_energy_meV": 29, "huang_rhys_factor": 17.3, "classical_barrier_to_nonradiative_capture_eV": 4.38, "emission_peak_if_radiative_eV": 2.97, "emission_width_at_300_K_eV": 0.4}}, "structure": {"cell": {"a": 5.928}, "sites": [["Mg", "4a", 0, 0, 0], ["Se", "4c", 0.25, 0.25, 0.25]], "relaxed_in": "r²SCAN+rVV10", "starting_structure": "a calculated one from the Open Quantum Materials Database"}, "ground_state": {"method": "r²SCAN+rVV10", "program": "our DFT code", "energy_above_hull_meV_per_atom": 24, "magnetic_order": "none"}, "notes_on_the_results": {"notes": ["Aligned by the mean electrostatic potential, HSE06's valence-band top lies 0.34 eV below r²SCAN+rVV10's, and its conduction-band bottom 0.03 eV above r²SCAN+rVV10's, whose gap is 3.30 eV with the supercell's settings. Unless it is said below, a deep level stays put while those edges move, so its depth changes by that edge's shift.", "At the level (+1/0) the hole is localised on a single Se (one with 3 Mg and 1 Zn neighbours). Its energy is taken from the orbital that it empties, in the distorted cell with that orbital filled, since r²SCAN would spread it out, and moves with the valence-band top from r²SCAN to HSE06.", "At a charge of 0, it has 4 Se at 2.47 Å, where Mg had 4 Se at 2.57 Å. At a charge of +1 the defect has the localised hole. 49% of its orbital is on one Se, with 29% in all on three more Se nearby. The first Se's bond to Zn, of 2.47 Å, lengthens by 0.07 Å, and its 3 bonds to Mg, of 2.58 Å, lengthen by between 0.06 and 0.32 Å. The Se moves 0.18 Å relative to those neighbours.", "At a charge of +2 it or the atoms near it can rearrange, but the best such structure that was found misses being stable by 0.57 eV where it comes nearest: it has 4 Se at 2.36 to 2.59 Å, where Mg had 4 Se at 2.57 Å, and lies 0.6 Å off the site, and 2 Se atoms have moved 0.9 Å off their sites, and two Se have formed a bond of 2.43 Å.", "At a charge of +1 the defect can capture an electron from the conduction-band bottom, which frees 3.48 eV. The atoms then move, by 2.4 amu^½ Å in mass-weighted distance, and give 0.50 eV to phonons, so the emission peaks at 2.97 eV. Of that relaxation, 0.14 eV is the correction for the cell's size, mostly for the ions' polarisation beyond it. The motion and its forces are only those within the cell. By the forces that set off that motion, the phonons' mean energy is 29 meV, and so the Huang–Rhys factor is 17. That makes the band 0.29 eV wide at half its height in the cold, and 0.40 eV at 300 K. The two states' parabolas cross 4.4 eV up, which is the classical barrier to capture without light. Any error in HSE06's gap passes into these energies. Stiff modes rule the phonons' mean energy, so the Huang–Rhys factor is a lower bound. In our tests in GaN, this method's emission peaks were 0.15 to 0.9 eV too low.", "With the Fermi level at the valence-band top, the formation energy is 8.74 eV at a charge of −2. By these runs that charge is never stable, and in a larger cell the defect may not keep it.", "With the Fermi level less than 0.04 eV above the valence-band top its energy is below zero, so it would form until it had pushed the Fermi level back.", "The remaining notes are on the crystal's structure and ground state.", "The crystal lies 24 meV per atom above another structure of this formula, a measured one (COD 9008673) in space group Fm-3m."]}, "run_times": {"this_property": ["Our DFT code, r²SCAN single point, 2 runs (2 atoms): 3 s (9×9×9 k-mesh) and 4 s (6×6×6 k-mesh) on 4 vCPUs (AMD EPYC).", "Our DFT code, r²SCAN single point with band energies, 2 runs (2 atoms, 6×6×6 k-mesh): 3 s (bands at 45 k-points) and 5 s (bands at 2 k-points) on 4 vCPUs (AMD EPYC).", "Our DFT code, HSE06 single point with band energies (2 atoms, 5×5×5 k-mesh, bands at 2 k-points): 7 s on 16 vCPUs (AMD EPYC).", "Our DFT code, r²SCAN single point with band energies (2 atoms, 7×7×7 k-mesh, bands at 4 k-points): 3 s on 4 vCPUs (Intel Xeon 6975P-C).", "Our DFT code, r²SCAN DFPT Γ-point phonons, permittivity and Born charges with their ground state (2 atoms, 6×6×6 k-mesh, further k-points of its own for the field's response): 8 s on 4 vCPUs (Intel Xeon Platinum 8488C).", "pydefect, finite-size charge corrections, 20 runs: 2 to 3 s each on 4 vCPUs, summing to 48 s.", "Its runs, timed or not, include those on the perfect crystal, and any on an element, but not those behind its hull of competing phases."]}}